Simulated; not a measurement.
{"formula": "TiV3(PO4)6", "space_group": "R3", "property": "electric field gradients and quadrupole couplings", "method": {"name": "r²SCAN+U (U = 1.4 eV on Ti and 1 eV on V)", "program": "dft", "known_error": "In our tests on 74 crystals, none a known magnet or with a U, 83 quadrupole couplings lay typically 10% from the measured ones, but small ones can be far off, and in four salts with nearly degenerate d orbitals Fe's Mössbauer splittings were mostly 1.6 to 3 times too large."}, "notes": ["The gradients are for atoms at rest. Vzz is the tensor's principal value of largest size. A coupling is the size of eQVzz/h, for the isotope's tabulated quadrupole moment Q (Stone, IAEA, INDC(NDS)-0833, 2021). A site's number counts its element's sites in the structure's order.", "The gradients are those of the magnetic state, whose order, uneven filling of the orbitals or slight distortion can give a site a gradient or an asymmetry that the structure's symmetry forbids. Where it makes a site's atoms differ, the largest is given. An NQR line leaves out the hyperfine field of that order, which would split it.", "The remaining notes are on the crystal's structure and ground state.", "r²SCAN+U can choose the wrong magnetic order, or give one to a crystal that really has none.", "A U can give moments to a compound with one d electron that really has none, as it does the metal SrVO₃, and VO₂, whose ions really pair."], "caution": "The crystal's structure or ground state is in some doubt; see the notes after the results.", "values": {"sites": {"Ti": {"Vzz_1e21_V_per_m2": 0.91, "asymmetry": 0.0, "isotope": "49Ti", "quadrupole_coupling_size_MHz": 5.41, "highest_NQR_line_MHz": 1.16}, "V1": {"Vzz_1e21_V_per_m2": 0.62, "asymmetry": 0.0, "Vzz_axis": "along c", "isotope": "51V", "quadrupole_coupling_size_MHz": 0.775, "highest_NQR_line_MHz": 0.166}, "V2": {"Vzz_1e21_V_per_m2": 0.58, "asymmetry": 0.0, "Vzz_axis": "along c", "isotope": "51V", "quadrupole_coupling_size_MHz": 0.727, "highest_NQR_line_MHz": 0.156}, "V3": {"Vzz_1e21_V_per_m2": -10.5, "asymmetry": 0.0, "Vzz_axis": "along c", "isotope": "51V", "quadrupole_coupling_size_MHz": 13.3, "highest_NQR_line_MHz": 2.84}, "P1": {"Vzz_1e21_V_per_m2": 1.97, "asymmetry": 0.66}, "P2": {"Vzz_1e21_V_per_m2": 1.77, "asymmetry": 0.61}, "O1": {"Vzz_1e21_V_per_m2": 10.2, "asymmetry": 0.12, "isotope": "17O", "quadrupole_coupling_size_MHz": 6.34, "highest_NQR_line_MHz": 1.9}, "O2": {"Vzz_1e21_V_per_m2": 9.43, "asymmetry": 0.13, "isotope": "17O", "quadrupole_coupling_size_MHz": 5.84, "highest_NQR_line_MHz": 1.75}, "O3": {"Vzz_1e21_V_per_m2": 9.82, "asymmetry": 0.17, "isotope": "17O", "quadrupole_coupling_size_MHz": 6.08, "highest_NQR_line_MHz": 1.81}, "O4": {"Vzz_1e21_V_per_m2": 9.53, "asymmetry": 0.11, "isotope": "17O", "quadrupole_coupling_size_MHz": 5.9, "highest_NQR_line_MHz": 1.77}, "O5": {"Vzz_1e21_V_per_m2": 9.47, "asymmetry": 0.1, "isotope": "17O", "quadrupole_coupling_size_MHz": 5.87, "highest_NQR_line_MHz": 1.76}, "O6": {"Vzz_1e21_V_per_m2": 9.38, "asymmetry": 0.08, "isotope": "17O", "quadrupole_coupling_size_MHz": 5.8, "highest_NQR_line_MHz": 1.74}, "O7": {"Vzz_1e21_V_per_m2": 10.3, "asymmetry": 0.1, "isotope": "17O", "quadrupole_coupling_size_MHz": 6.37, "highest_NQR_line_MHz": 1.91}, "O8": {"Vzz_1e21_V_per_m2": 9.91, "asymmetry": 0.17, "isotope": "17O", "quadrupole_coupling_size_MHz": 6.14, "highest_NQR_line_MHz": 1.83}}}, "structure": {"cell": {"a": 8.379, "c": 21.439}, "sites": [["Ti", "3a", 0, 0, 0.0004], ["V", "3a", 0, 0, 0.2209], ["V", "3a", 0, 0, 0.4986], ["V", "3a", 0, 0, 0.7181], ["P", "9b", 0.0024, 0.2827, 0.1097], ["P", "9b", 0.0576, 0.673, 0.277], ["O", "9b", -0.0018, 0.8183, 0.5503], ["O", "9b", 0.0604, 0.2107, 0.0544], ["O", "9b", 0.0589, 0.2103, 0.7681], ["O", "9b", 0.0035, 0.8235, 0.2692], ["O", "9b", 0.153, 0.4875, 0.1179], ["O", "9b", 0.1791, 0.7286, 0.6181], ["O", "9b", 0.1541, 0.4816, 0.8363], ["O", "9b", 0.1841, 0.7283, 0.3334]], "relaxed_in": "r²SCAN+U (U = 1.4 eV on Ti and 1 eV on V)", "starting_structure": "a calculated one from the Materials Project"}, "ground_state": {"method": "r²SCAN+U", "program": "dft", "energy_above_hull_meV_per_atom": 29, "magnetic_order": "ferromagnetic", "kind_of_order_is_decided_in_this_method": false}, "notes_on_the_results": {"notes": ["By Löwdin's projections, V1's d orbitals hold 3.04 electrons, and dxy + dx²−y² − (dxz + dyz)/2 − dz² is +0.03, with z along the axis of Vzz; V2's d orbitals hold 3.05 electrons, and dxy + dx²−y² − (dxz + dyz)/2 − dz² is +0.01, with z along the axis of Vzz; V3's d orbitals hold 3.01 electrons, and dxy + dx²−y² − (dxz + dyz)/2 − dz² is −0.60, with z along the axis of Vzz. These counts move charge from anions to cations, so they compare only between sites with like neighbours, and to about 0.03 electron. A positive imbalance makes Vzz more positive, but uneven p orbitals, which aren't counted, often outweigh it.", "The remaining notes are on the crystal's structure and ground state.", "The magnetic order is undecided, since the lowest states are too close to rank with confidence. The spins lie 8.4 Å or more apart and hardly couple, so they would be paramagnetic at all but the lowest temperatures.", "The electrons with a U may settle in several states, and this is the lowest that a search found in this cell."]}, "run_times": {"this_property": ["r²SCAN+U single point with electric field gradients (34 atoms, 98 k-points, spin-polarised): 63 s on 16 vCPUs (AMD EPYC).", "r²SCAN+U single point (34 atoms, 98 k-points, spin-polarised): 65 s on 16 vCPUs (AMD EPYC).", "Together these used 34 vCPU-minutes."]}}